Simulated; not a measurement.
{"material": "amorphous SiO₂/largely crystalline HfO₂ with an oxide layer of Rb", "family": "dipole layers between amorphous silica and largely crystalline hafnia", "design": {"dopant": "Rb", "codopant": null, "share": 50}, "added_cations_1e14_per_cm2": {"Rb": 7.26}, "method": "Learned potentials made this structure. NEP89 quenched the two films, and PET-MAD relaxed them, and then, with every mass set to 25 u, melted the middle of the stack at 5000 K, held it at 3200 K for 4.5 ps, cooled it to 1400 K in 9 ps and then to 100 K, and relaxed it. r²SCAN at 500 eV (PAW, Γ point, dipole correction) then relaxed it for up to 12 steps, towards 0.12 eV/Å. Atoms tagged 0 stayed where the potentials put them, and those tagged 2 moved as one body. The undoped stacks' and crystalline oxides' values were calculated beforehand in the DFT code, with the same PAW files. A threshold shift is the vacuum step of a blank, which is the same stack with a layer of HfO₂, less this stack's.", "check_against_measurements": "This method missed its check: for six elements, differences between mean shifts were 0.32 V off, where 0.25 was allowed and predicting no change gives 0.44. That supports a large change's direction, and not its size. The other quantities are unchecked. No measured shift was compared for Rb.", "limits": "There is no silicon channel, gate metal or fixed charge, and the layer was put at the interface by hand. The potentials have no explicit long-range electrostatics. PET-MAD's energies favour large dipoles more than r²SCAN's do, so it probably exaggerates differences between layers. The slab's free faces can set its gap. The melt's height is fixed by an assumed volume for each oxide, which the added thickness mostly repeats.", "note": "This is one small glass. Its step scatters from glass to glass by 0.6 to 1.2 V, depending on the layer, so only the mean of many is a prediction. A state's shares are as the DFT code divides it among the atoms, and another division would give other shares.", "zero_of_the_shifts": "The blank only adds HfO₂ to HfO₂, which should shift nothing, yet its vacuum step lies 0.26 ± 0.05 V from that of the stack with no layer, for an unknown cause. So the zero of these shifts is unsure by about that much, and those from the blank were mostly more negative than the measured ones.", "threshold_shift_of_all_cells_V": {"mean": -2.166, "standard_error": 0.126, "cells": 112, "mean_from_the_stack_with_no_layer": -1.906}, "r2SCAN": {"vacuum_step_hafnia_less_silica_eV": 1.449, "slab_gap_eV": 2.496, "highest_filled_state_shares": {"O": 0.93, "Si": 0.0, "Hf": 0.04, "Rb": 0.04}, "lowest_empty_state_shares": {"O": 0.64, "Si": 0.26, "Hf": 0.0, "Rb": 0.1}, "threshold_shift_V": -2.183, "largest_force_left_eV_per_angstrom": 0.116, "dopants": {"Rb": {"effective_coordination_number": 4.56, "oxygen_bond_angstrom": 2.812, "share_of_its_oxygens_on_Si": 0.55, "share_of_its_oxygens_on_Hf": 0.45}}, "Si_O_Si_bridges": 47, "oxygens_on_one_Si": 3, "O_O_bonds": 0}, "structure_from_the_learned_potentials": {"cell_angstrom": [10.5, 10.5, 30.0], "elements": "O O Si O O O O O O O Si O O O Si Si O O Si Si O O Si Si O O Si O Si Si O Si Si Si Si Si O Si Si O Si O Si O O O O O Si O O O O O O Si O O O O O O O Si O O Si O O O O O O Hf Hf Hf O O O Hf O O O O O Hf O O O Hf Hf Hf O O O Hf O O O O O Hf O O O O O O O Hf O O O O Hf O Hf O O Hf Hf O O O Hf O O O O O Hf O Hf Hf Hf Hf O Hf O O O Hf O Hf Rb Rb Rb Rb Rb O O O Rb Rb Rb O", "tags": "101000101101001011110110100000111000111111111010111100001000001000010111221122212111221111121222212112122121221211111212211122222221111211122221111111111111", "positions_angstrom": [[8.372, 9.038, 10.235], [10.096, 2.97, 6.358], [1.057, 9.903, 11.633], [10.276, 7.886, 8.481], [8.275, 9.634, 7.838], [0.673, 5.413, 7.6], [8.471, 5.27, 10.513], [6.567, 9.819, 5.693], [1.111, 6.477, 10.066], [0.918, 0.952, 12.18], [7.968, 6.648, 6.707], [6.53, 5.73, 13.236], [10.433, 0.871, 7.902], [6.603, 4.826, 8.699], [6.344, 7.443, 13.285], [10.237, 1.318, 6.348], [4.661, 3.767, 13.372], [9.753, 2.376, 13.502], [8.503, 2.12, 12.508], [2.012, 5.33, 10.831], [8.426, 7.992, 5.851], [3.43, 2.585, 11.418], [6.139, 4.188, 12.769], [3.906, 7.888, 8.257], [3.469, 6.266, 10.867], [9.047, 0.356, 5.723], [1.273, 0.52, 8.734], [5.052, 3.951, 6.877], [8.095, 9.594, 6.225], [8.754, 8.41, 8.79], [6.13, 4.174, 11.145], [4.658, 7.27, 10.88], [3.044, 2.83, 9.85], [2.573, 0.771, 6.194], [4.541, 2.48, 7.328], [5.128, 10.182, 6.358], [2.347, 9.217, 12.156], [0.782, 1.713, 13.602], [8.559, 9.394, 11.826], [7.644, 8.32, 12.645], [6.873, 5.297, 10.214], [5.043, 7.876, 12.354], [3.128, 3.509, 12.759], [2.637, 4.342, 9.642], [2.381, 4.875, 12.415], [2.347, 10.496, 7.629], [7.213, 2.969, 13.142], [4.578, 6.407, 8.108], [9.594, 4.064, 10.376], [0.498, 4.337, 11.026], [6.156, 6.7, 10.484], [8.853, 2.746, 11.047], [7.896, 7.128, 8.276], [5.435, 1.147, 7.04], [3.135, 2.264, 6.532], [9.962, 4.317, 7.32], [8.113, 0.497, 12.187], [4.354, 2.448, 8.935], [2.32, 7.533, 8.018], [6.473, 6.124, 6.35], [8.878, 5.3, 6.597], [1.109, 0.936, 5.513], [4.322, 8.435, 9.751], [0.96, 6.769, 8.494], [9.624, 3.639, 8.767], [4.681, 8.892, 7.243], [5.628, 5.337, 7.5], [1.852, 1.872, 9.379], [3.78, 10.468, 5.434], [10.118, 9.211, 12.158], [2.122, 2.689, 13.735], [0.936, 10.036, 9.963], [5.822, 5.612, 22.555], [7.077, 2.11, 24.137], [6.235, 2.047, 20.311], [3.474, 3.683, 19.411], [8.545, 5.614, 22.742], [5.823, 2.11, 22.555], [5.785, 0.361, 24.512], [3.447, 7.621, 19.066], [5.783, 7.367, 24.511], [9.938, 8.968, 18.909], [2.449, 1.867, 20.084], [4.297, 5.5, 19.019], [0.53, 3.862, 24.503], [9.661, 7.362, 23.03], [7.019, 6.129, 18.591], [9.809, 7.325, 20.939], [4.506, 3.828, 20.999], [0.565, 0.11, 16.765], [3.509, 0.453, 19.018], [7.079, 9.109, 24.137], [4.689, 2.219, 18.737], [3.297, 2.113, 22.751], [5.825, 9.107, 22.553], [9.66, 3.862, 23.029], [0.531, 0.362, 24.504], [4.655, 7.446, 20.83], [8.547, 9.111, 22.743], [8.999, 0.107, 16.929], [1.732, 7.047, 20.05], [4.409, 7.365, 23.041], [3.289, 7.294, 17.224], [8.226, 7.36, 24.56], [2.972, 3.862, 24.563], [1.518, 4.155, 19.374], [5.784, 3.864, 24.512], [7.34, 0.309, 20.712], [8.224, 3.862, 24.555], [1.822, 9.111, 24.137], [4.756, 9.287, 18.797], [0.53, 7.362, 24.504], [0.766, 8.83, 16.258], [10.356, 1.564, 18.585], [5.993, 5.661, 20.317], [7.295, 1.68, 18.626], [8.682, 0.275, 18.929], [0.573, 5.606, 22.547], [2.322, 9.442, 19.643], [1.823, 5.61, 24.135], [7.078, 5.612, 24.136], [0.763, 0.857, 14.93], [4.746, 0.396, 20.855], [6.958, 3.906, 20.329], [9.66, 0.363, 23.031], [3.295, 9.115, 22.751], [2.971, 0.363, 24.566], [3.296, 5.614, 22.749], [0.57, 2.11, 22.549], [8.226, 0.361, 24.558], [4.411, 0.363, 23.042], [10.146, 0.333, 20.838], [8.43, 7.401, 19.255], [0.631, 8.904, 20.455], [6.07, 9.197, 20.436], [4.411, 3.864, 23.04], [9.919, 3.807, 20.903], [0.526, 2.191, 20.33], [2.512, 0.579, 17.34], [0.572, 9.107, 22.549], [8.543, 2.111, 22.743], [1.824, 2.112, 24.135], [2.969, 7.362, 24.564], [0.37, 5.554, 20.296], [7.54, 1.602, 8.976], [3.092, 8.805, 14.844], [6.147, 10.472, 16.563], [1.062, 6.166, 16.551], [4.616, 0.074, 11.699], [7.174, 7.384, 20.804], [6.141, 7.907, 14.767], [9.805, 5.966, 18.701], [8.868, 8.378, 15.32], [5.356, 5.818, 16.382], [8.504, 3.797, 17.741], [7.388, 9.084, 18.768]]}, "structure_after_r2SCAN": {"cell_angstrom": [10.5, 10.5, 30.0], "elements": "O O Si O O O O O O O Si O O O Si Si O O Si Si O O Si Si O O Si O Si Si O Si Si Si Si Si O Si Si O Si O Si O O O O O Si O O O O O O Si O O O O O O O Si O O Si O O O O O O Hf Hf Hf O O O Hf O O O O O Hf O O O Hf Hf Hf O O O Hf O O O O O Hf O O O O O O O Hf O O O O Hf O Hf O O Hf Hf O O O Hf O O O O O Hf O Hf Hf Hf Hf O Hf O O O Hf O Hf Rb Rb Rb Rb Rb O O O Rb Rb Rb O", "tags": "101000101101001011110110100000111000111111111010111100001000001000010111221122212111221111121222212112122121221211111212211122222221111211122221111111111111", "positions_angstrom": [[8.37, 9.005, 10.24], [10.096, 2.97, 6.358], [1.153, 9.721, 11.587], [10.276, 7.886, 8.481], [8.275, 9.634, 7.838], [0.673, 5.413, 7.6], [8.447, 5.177, 10.552], [6.567, 9.819, 5.693], [1.136, 6.442, 10.054], [1.103, 0.741, 12.24], [7.968, 6.648, 6.707], [6.625, 5.563, 13.117], [10.433, 0.871, 7.902], [6.603, 4.826, 8.699], [6.458, 7.279, 13.246], [10.237, 1.318, 6.348], [4.736, 3.6, 13.341], [9.882, 2.171, 13.527], [8.629, 1.985, 12.517], [2.025, 5.297, 10.865], [8.426, 7.992, 5.851], [3.452, 2.453, 11.418], [6.209, 4.022, 12.714], [3.906, 7.888, 8.257], [3.441, 6.272, 10.976], [9.047, 0.356, 5.723], [1.273, 0.52, 8.734], [5.052, 3.951, 6.877], [8.095, 9.594, 6.225], [8.754, 8.41, 8.79], [6.15, 3.997, 11.09], [4.64, 7.271, 10.921], [3.059, 2.781, 9.872], [2.573, 0.771, 6.194], [4.541, 2.48, 7.328], [5.128, 10.182, 6.358], [2.434, 8.957, 12.009], [0.903, 1.474, 13.665], [8.643, 9.271, 11.845], [7.75, 8.171, 12.644], [6.851, 5.213, 10.234], [5.141, 7.826, 12.385], [3.175, 3.37, 12.761], [2.687, 4.31, 9.705], [2.424, 4.734, 12.429], [2.347, 10.496, 7.629], [7.315, 2.837, 13.116], [4.578, 6.407, 8.108], [9.608, 4.015, 10.384], [0.5, 4.346, 11.042], [6.104, 6.593, 10.514], [8.974, 2.646, 11.067], [7.896, 7.128, 8.276], [5.435, 1.147, 7.04], [3.135, 2.264, 6.532], [9.962, 4.317, 7.32], [8.221, 0.382, 12.204], [4.354, 2.448, 8.935], [2.32, 7.533, 8.018], [6.473, 6.124, 6.35], [8.878, 5.3, 6.597], [1.109, 0.936, 5.513], [4.344, 8.397, 9.751], [0.96, 6.769, 8.494], [9.624, 3.639, 8.767], [4.681, 8.892, 7.243], [5.628, 5.337, 7.5], [1.834, 1.886, 9.364], [3.78, 10.468, 5.434], [10.206, 9.064, 12.075], [2.216, 2.518, 13.767], [0.972, 10.007, 9.938], [6.158, 4.22, 22.352], [7.413, 0.718, 23.933], [6.555, 0.686, 20.16], [3.834, 2.305, 19.162], [8.882, 4.222, 22.538], [6.159, 0.719, 22.351], [6.121, -1.031, 24.308], [3.743, 6.243, 18.903], [6.12, 5.975, 24.308], [10.28, 7.564, 18.664], [2.824, 0.49, 19.861], [4.64, 4.143, 18.78], [0.866, 2.471, 24.3], [9.998, 5.971, 22.826], [7.359, 4.768, 18.379], [10.131, 5.949, 20.733], [4.825, 2.44, 20.768], [0.804, -0.78, 16.475], [3.828, -0.938, 18.796], [7.416, 7.717, 23.933], [5.059, 0.816, 18.517], [3.634, 0.721, 22.548], [6.162, 7.716, 22.35], [9.996, 2.47, 22.825], [0.867, -1.03, 24.3], [4.978, 6.061, 20.623], [8.883, 7.72, 22.54], [9.283, -1.022, 16.773], [2.055, 5.684, 19.896], [4.746, 5.973, 22.838], [3.436, 5.972, 17.048], [8.563, 5.969, 24.356], [3.308, 2.471, 24.36], [1.885, 2.769, 19.259], [6.12, 2.473, 24.308], [7.662, -1.09, 20.534], [8.561, 2.471, 24.352], [2.158, 7.719, 23.933], [5.076, 7.888, 18.566], [0.866, 5.97, 24.3], [0.906, 8.055, 15.629], [10.746, 0.225, 18.412], [6.321, 4.287, 20.121], [7.707, 0.372, 18.542], [9.035, -1.089, 18.815], [0.909, 4.215, 22.344], [2.652, 8.069, 19.453], [2.16, 4.218, 23.932], [7.415, 4.221, 23.933], [0.908, 0.61, 14.982], [5.068, -0.992, 20.63], [7.281, 2.551, 20.17], [9.997, -1.029, 22.827], [3.631, 7.723, 22.547], [3.307, -1.029, 24.362], [3.632, 4.222, 22.546], [0.906, 0.718, 22.346], [8.563, -1.031, 24.355], [4.747, -1.029, 22.839], [10.473, -1.048, 20.61], [8.76, 6.027, 19.08], [0.951, 7.527, 20.247], [6.387, 7.82, 20.231], [4.748, 2.473, 22.836], [10.251, 2.429, 20.695], [0.913, 0.843, 20.164], [2.805, -0.706, 17.111], [0.908, 7.716, 22.345], [8.879, 0.72, 22.539], [2.16, 0.72, 23.932], [3.306, 5.971, 24.361], [0.703, 4.176, 20.116], [7.317, 1.419, 9.272], [3.339, 7.667, 14.856], [6.474, 9.716, 16.461], [1.139, 5.231, 16.277], [4.343, 0.033, 12.805], [7.495, 6.004, 20.609], [6.273, 7.579, 14.763], [10.162, 4.611, 18.503], [8.943, 7.187, 15.61], [5.759, 5.033, 16.234], [8.864, 2.459, 17.605], [7.739, 7.728, 18.561]]}, "run_times": ["melt and quench of 2 cells with the learned potential PET-MAD, 64 runs (156 atoms): 2,021 to 5,232 s each on 4 vCPUs (AMD EPYC, Intel Xeon).", "r²SCAN relaxation, 121 runs (156 atoms): 140 to 1,164 s each on 16 vCPUs (AMD EPYC, Intel Xeon).", "HSE06 single point, 4 runs (156 atoms): 389 to 1,005 s each on 16 vCPUs (AMD EPYC, Intel Xeon)."]}